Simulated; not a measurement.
{"material": "amorphous ZnZrO₃ on 4H-SiC", "family": "amorphous insulators on GaN and silicon carbide", "design": {"channel": "4H-SiC", "host": "Zr", "guest": "Zn", "share": 0.5, "nitrogen": 0}, "what": "one periodic stack of amorphous ZnZrO₃ and 4H-SiC(0001), with two interfaces", "formula": "Zn21Zr21C120H24O75Si120", "method": "Quenched from the melt with the learned potential PET-MAD, and partly relaxed in r²SCAN with the channel's inner planes held. The barriers use this stack's line-up, HSE06 edges for the channel, and dielectric-dependent PBE0 edges for the vibrating glass. The channel is two mirrored halves, whose backs are capped with hydrogen and face each other across a gap.", "check_against_measurements": {"summary": "Barriers for holes were compared with 18 photoemission values from three groups, mostly of simple oxides on GaN. A change of insulator within one group's values was 0.63 eV off, against 1.03 eV for predicting no change, but among the metal oxides alone it was hardly better than predicting no change. Barriers for electrons failed the same check (1.6 eV off, no better than no change), and oxynitrides, the interface's own dipole and the other properties are unchecked.", "properties": {"barrier for holes": {"bar": "missed, with an error in a change of 0.63 eV, where 0.5 was allowed and predicting no change gives 1.03", "least_change_taken_as_resolved": "0.65 eV"}}, "failed": {"barrier for electrons": "an error in a change of 1.63 eV, against a bar of 0.50 and 1.60 for predicting no change"}}, "known_limit": "Against 12 measured cases on GaN and SiC, ten of this method's conduction edges were within about 0.8 eV, as often high as low. MgO's was about 3 eV too low, and that of an oxide of Al and Ti 1.5 eV too high. So a change in the barrier for electrons between insulators was no better than predicting none.", "caveats": ["By our own rule, a cell is partly crystallised if its cations' strongest Bragg peak is over half a perfect crystal's. Glassy ones have 0.15 to 0.4 of it, and some lie between.", "The hybrid's gaps of these glasses can miss those of real films by about 2 eV either way. Silica's is 9.9 eV against a measured 8.9 (Afanas'ev and Stesmans, 2000), and MgO's barriers on GaN are 2.3 eV for holes and 0.1 for electrons, against a measured 1.2 and 2.8 (Supardan and colleagues, 2019)."], "quench_ps": 13.8, "partly_crystallised": false, "strongest_bragg_peak_of_the_cations": 0.329, "barriers_ev": {"electrons": 0.231, "holes": 1.699}, "r2scan_gap_at_one_k_point_ev": 2.394, "largest_force_left_ev_angstrom": 0.113, "structure_from_learned_potential": {"lattice_angstrom": [[9.228, 5.328, 0.0], [-9.228, 5.328, 0.0], [0.0, 0.0, 46.039]], "sites_fractional": [["Si", 0.0004, 0.5049, 0.5961], ["Si", 0.1676, 0.8371, 0.5955], ["Si", 0.0, 0.0032, 0.5962], ["Si", 0.168, 0.3349, 0.5965], ["Si", 0.333, 0.6698, 0.595], ["Si", 0.3313, 0.1695, 0.5967], ["Si", 0.5032, 0.5018, 0.5946], ["Si", 0.6688, 0.8348, 0.5946], ["Si", 0.5021, 0.0076, 0.5963], ["Si", 0.6718, 0.3389, 0.5941], ["Si", 0.8354, 0.67, 0.5959], ["Si", 0.8356, 0.17, 0.5948], ["C", 0.1669, 0.6695, 0.5816], ["C", 0.3347, 0.0045, 0.5825], ["C", 0.1664, 0.1689, 0.5823], ["C", 0.334, 0.5019, 0.582], ["C", 0.5011, 0.8379, 0.5827], ["C", 0.5001, 0.3334, 0.5819], ["C", 0.6688, 0.6687, 0.5814], ["C", 0.8347, 0.0022, 0.5814], ["C", 0.6685, 0.1697, 0.5813], ["C", 0.8368, 0.5055, 0.5813], ["C", 0.0009, 0.8372, 0.5822], ["C", 0.003, 0.3383, 0.5825], ["Si", 0.1663, 0.6668, 0.5407], ["Si", 0.3337, 0.0011, 0.5411], ["Si", 0.1665, 0.1669, 0.541], ["Si", 0.333, 0.5, 0.5408], ["Si", 0.5001, 0.8344, 0.541], ["Si", 0.4995, 0.3328, 0.5408], ["Si", 0.6672, 0.667, 0.5405], ["Si", 0.8338, 0.0003, 0.5406], ["Si", 0.6667, 0.1668, 0.5405], ["Si", 0.8342, 0.5012, 0.5405], ["Si", 0.9999, 0.834, 0.541], ["Si", 0.0008, 0.3344, 0.541], ["C", 0.1667, 0.5, 0.527], ["C", 0.3333, 0.8333, 0.527], ["C", 0.1667, 1.0, 0.527], ["C", 0.3333, 0.3333, 0.527], ["C", 0.5, 0.6667, 0.527], ["C", 0.5, 0.1667, 0.527], ["C", 0.6667, 0.5, 0.527], ["C", 0.8333, 0.8333, 0.527], ["C", 0.6667, 1.0, 0.527], ["C", 0.8333, 0.3333, 0.527], ["C", 0.0, 0.6667, 0.527], ["C", 0.0, 0.1667, 0.527], ["Si", 0.1667, 0.5, 0.4859], ["Si", 0.3333, 0.8333, 0.4859], ["Si", 0.1667, 1.0, 0.4859], ["Si", 0.3333, 0.3333, 0.4859], ["Si", 0.5, 0.6667, 0.4859], ["Si", 0.5, 0.1667, 0.4859], ["Si", 0.6667, 0.5, 0.4859], ["Si", 0.8333, 0.8333, 0.4859], ["Si", 0.6667, 1.0, 0.4859], ["Si", 0.8333, 0.3333, 0.4859], ["Si", 0.0, 0.6667, 0.4859], ["Si", 0.0, 0.1667, 0.4859], ["C", 0.1667, 0.6667, 0.4722], ["C", 0.3333, 0.0, 0.4722], ["C", 0.1667, 0.1667, 0.4722], ["C", 0.3333, 0.5, 0.4722], ["C", 0.5, 0.8333, 0.4722], ["C", 0.5, 0.3333, 0.4722], ["C", 0.6667, 0.6667, 0.4722], ["C", 0.8333, 0.0, 0.4722], ["C", 0.6667, 0.1667, 0.4722], ["C", 0.8333, 0.5, 0.4722], ["C", 0.0, 0.8333, 0.4722], ["C", 0.0, 0.3333, 0.4722], ["Si", 0.1667, 0.6667, 0.4312], ["Si", 0.3333, 0.0, 0.4312], ["Si", 0.1667, 0.1667, 0.4312], ["Si", 0.3333, 0.5, 0.4312], ["Si", 0.5, 0.8333, 0.4312], ["Si", 0.5, 0.3333, 0.4312], ["Si", 0.6667, 0.6667, 0.4312], ["Si", 0.8333, 0.0, 0.4312], ["Si", 0.6667, 0.1667, 0.4312], ["Si", 0.8333, 0.5, 0.4312], ["Si", 0.0, 0.8333, 0.4312], ["Si", 0.0, 0.3333, 0.4312], ["C", 1.0, 0.5, 0.4176], ["C", 0.1667, 0.8333, 0.4176], ["C", 0.0, 0.0, 0.4176], ["C", 0.1667, 0.3333, 0.4176], ["C", 0.3333, 0.6667, 0.4176], ["C", 0.3333, 0.1667, 0.4176], ["C", 0.5, 0.5, 0.4176], ["C", 0.6667, 0.8333, 0.4176], ["C", 0.5, 1.0, 0.4176], ["C", 0.6667, 0.3333, 0.4176], ["C", 0.8333, 0.6667, 0.4176], ["C", 0.8333, 0.1667, 0.4176], ["Si", 1.0, 0.5, 0.3765], ["Si", 0.1667, 0.8333, 0.3765], ["Si", 0.0, 0.0, 0.3765], ["Si", 0.1667, 0.3333, 0.3765], ["Si", 0.3333, 0.6667, 0.3765], ["Si", 0.3333, 0.1667, 0.3765], ["Si", 0.5, 0.5, 0.3765], ["Si", 0.6667, 0.8333, 0.3765], ["Si", 0.5, 1.0, 0.3765], ["Si", 0.6667, 0.3333, 0.3765], ["Si", 0.8333, 0.6667, 0.3765], ["Si", 0.8333, 0.1667, 0.3765], ["C", 0.1667, 0.6667, 0.3628], ["C", 0.3333, 0.0, 0.3628], ["C", 0.1667, 0.1667, 0.3628], ["C", 0.3333, 0.5, 0.3628], ["C", 0.5, 0.8333, 0.3628], ["C", 0.5, 0.3333, 0.3628], ["C", 0.6667, 0.6667, 0.3628], ["C", 0.8333, 0.0, 0.3628], ["C", 0.6667, 0.1667, 0.3628], ["C", 0.8333, 0.5, 0.3628], ["C", 0.0, 0.8333, 0.3628], ["C", 0.0, 0.3333, 0.3628], ["H", 0.1667, 0.6667, 0.3395], ["H", 0.3333, 0.0, 0.3395], ["H", 0.1667, 0.1667, 0.3395], ["H", 0.3333, 0.5, 0.3395], ["H", 0.5, 0.8333, 0.3395], ["H", 0.5, 0.3333, 0.3395], ["H", 0.6667, 0.6667, 0.3395], ["H", 0.8333, 0.0, 0.3395], ["H", 0.6667, 0.1667, 0.3395], ["H", 0.8333, 0.5, 0.3395], ["H", 0.0, 0.8333, 0.3395], ["H", 0.0, 0.3333, 0.3395], ["Si", 0.0001, 0.5037, 0.9996], ["Si", 0.1635, 0.8359, 0.9998], ["Si", 0.0014, 0.0041, 0.0], ["Si", 0.1705, 0.3387, 0.0004], ["Si", 0.3367, 0.67, 0.0001], ["Si", 0.3328, 0.17, 0.0005], ["Si", 0.5012, 0.4994, 0.0005], ["Si", 0.6662, 0.8375, 0.0003], ["Si", 0.4964, 0.0019, 0.0007], ["Si", 0.6636, 0.3346, 0.9986], ["Si", 0.834, 0.6675, 0.0002], ["Si", 0.8345, 0.1712, 0.9989], ["C", 0.168, 0.6696, 0.0128], ["C", 0.3304, 0.0015, 0.0137], ["C", 0.1668, 0.1701, 0.0138], ["C", 0.3366, 0.504, 0.0138], ["C", 0.5003, 0.8364, 0.014], ["C", 0.5001, 0.3345, 0.0142], ["C", 0.6669, 0.6693, 0.013], ["C", 0.8337, 0.0041, 0.013], ["C", 0.6667, 0.169, 0.0126], ["C", 0.8321, 0.5, 0.0131], ["C", 0.9988, 0.8354, 0.0139], ["C", 0.0006, 0.3364, 0.013], ["Si", 0.1669, 0.6672, 0.0544], ["Si", 0.3326, 0.0001, 0.0547], ["Si", 0.1666, 0.1671, 0.0547], ["Si", 0.334, 0.5007, 0.0548], ["Si", 0.5001, 0.8338, 0.0549], ["Si", 0.5002, 0.3335, 0.0549], ["Si", 0.6668, 0.6672, 0.0545], ["Si", 0.8334, 0.0009, 0.0544], ["Si", 0.667, 0.1673, 0.0542], ["Si", 0.833, 0.4997, 0.0544], ["Si", 0.9999, 0.8337, 0.0547], ["Si", 0.9997, 0.3336, 0.0544], ["C", 0.1667, 0.5, 0.0682], ["C", 0.3333, 0.8333, 0.0682], ["C", 0.1667, 1.0, 0.0682], ["C", 0.3333, 0.3333, 0.0682], ["C", 0.5, 0.6667, 0.0682], ["C", 0.5, 0.1667, 0.0682], ["C", 0.6667, 0.5, 0.0682], ["C", 0.8333, 0.8333, 0.0682], ["C", 0.6667, 1.0, 0.0682], ["C", 0.8333, 0.3333, 0.0682], ["C", 0.0, 0.6667, 0.0682], ["C", 0.0, 0.1667, 0.0682], ["Si", 0.1667, 0.5, 0.1094], ["Si", 0.3333, 0.8333, 0.1094], ["Si", 0.1667, 1.0, 0.1094], ["Si", 0.3333, 0.3333, 0.1094], ["Si", 0.5, 0.6667, 0.1094], ["Si", 0.5, 0.1667, 0.1094], ["Si", 0.6667, 0.5, 0.1094], ["Si", 0.8333, 0.8333, 0.1094], ["Si", 0.6667, 1.0, 0.1094], ["Si", 0.8333, 0.3333, 0.1094], ["Si", 0.0, 0.6667, 0.1094], ["Si", 0.0, 0.1667, 0.1094], ["C", 0.1667, 0.6667, 0.1231], ["C", 0.3333, 0.0, 0.1231], ["C", 0.1667, 0.1667, 0.1231], ["C", 0.3333, 0.5, 0.1231], ["C", 0.5, 0.8333, 0.1231], ["C", 0.5, 0.3333, 0.1231], ["C", 0.6667, 0.6667, 0.1231], ["C", 0.8333, 0.0, 0.1231], ["C", 0.6667, 0.1667, 0.1231], ["C", 0.8333, 0.5, 0.1231], ["C", 0.0, 0.8333, 0.1231], ["C", 0.0, 0.3333, 0.1231], ["Si", 0.1667, 0.6667, 0.1641], ["Si", 0.3333, 0.0, 0.1641], ["Si", 0.1667, 0.1667, 0.1641], ["Si", 0.3333, 0.5, 0.1641], ["Si", 0.5, 0.8333, 0.1641], ["Si", 0.5, 0.3333, 0.1641], ["Si", 0.6667, 0.6667, 0.1641], ["Si", 0.8333, 0.0, 0.1641], ["Si", 0.6667, 0.1667, 0.1641], ["Si", 0.8333, 0.5, 0.1641], ["Si", 0.0, 0.8333, 0.1641], ["Si", 0.0, 0.3333, 0.1641], ["C", 1.0, 0.5, 0.1776], ["C", 0.1667, 0.8333, 0.1776], ["C", 0.0, 0.0, 0.1776], ["C", 0.1667, 0.3333, 0.1776], ["C", 0.3333, 0.6667, 0.1776], ["C", 0.3333, 0.1667, 0.1776], ["C", 0.5, 0.5, 0.1776], ["C", 0.6667, 0.8333, 0.1776], ["C", 0.5, 1.0, 0.1776], ["C", 0.6667, 0.3333, 0.1776], ["C", 0.8333, 0.6667, 0.1776], ["C", 0.8333, 0.1667, 0.1776], ["Si", 1.0, 0.5, 0.2188], ["Si", 0.1667, 0.8333, 0.2188], ["Si", 0.0, 0.0, 0.2188], ["Si", 0.1667, 0.3333, 0.2188], ["Si", 0.3333, 0.6667, 0.2188], ["Si", 0.3333, 0.1667, 0.2188], ["Si", 0.5, 0.5, 0.2188], ["Si", 0.6667, 0.8333, 0.2188], ["Si", 0.5, 1.0, 0.2188], ["Si", 0.6667, 0.3333, 0.2188], ["Si", 0.8333, 0.6667, 0.2188], ["Si", 0.8333, 0.1667, 0.2188], ["C", 0.1667, 0.6667, 0.2325], ["C", 0.3333, 0.0, 0.2325], ["C", 0.1667, 0.1667, 0.2325], ["C", 0.3333, 0.5, 0.2325], ["C", 0.5, 0.8333, 0.2325], ["C", 0.5, 0.3333, 0.2325], ["C", 0.6667, 0.6667, 0.2325], ["C", 0.8333, 0.0, 0.2325], ["C", 0.6667, 0.1667, 0.2325], ["C", 0.8333, 0.5, 0.2325], ["C", 0.0, 0.8333, 0.2325], ["C", 0.0, 0.3333, 0.2325], ["H", 0.1667, 0.6667, 0.2557], ["H", 0.3333, 0.0, 0.2557], ["H", 0.1667, 0.1667, 0.2557], ["H", 0.3333, 0.5, 0.2557], ["H", 0.5, 0.8333, 0.2557], ["H", 0.5, 0.3333, 0.2557], ["H", 0.6667, 0.6667, 0.2557], ["H", 0.8333, 0.0, 0.2557], ["H", 0.6667, 0.1667, 0.2557], ["H", 0.8333, 0.5, 0.2557], ["H", 0.0, 0.8333, 0.2557], ["H", 0.0, 0.3333, 0.2557], ["O", 0.786, 0.5418, 0.9047], ["Zr", 0.3741, 0.529, 0.6571], ["Zr", 0.5882, 0.7155, 0.8276], ["Zr", 0.4244, 0.0361, 0.8877], ["Zr", 0.7944, 0.4902, 0.6648], ["O", 0.5118, 0.0255, 0.6324], ["O", 0.8414, 0.76, 0.7377], ["O", 0.169, 0.735, 0.913], ["O", 0.4877, 0.5364, 0.8037], ["O", 0.7086, 0.4026, 0.8373], ["O", 0.1698, 0.3308, 0.6328], ["Zn", 0.9883, 0.7777, 0.712], ["O", 0.6212, 0.7309, 0.9111], ["O", 0.4303, 0.4173, 0.9092], ["Zr", 0.8161, 0.1571, 0.7081], ["Zn", 0.7767, 0.7109, 0.8907], ["Zn", 0.0357, 0.4369, 0.8244], ["O", 0.1813, 0.5181, 0.6767], ["O", 0.7166, 0.8609, 0.7955], ["Zr", 0.6225, 0.9486, 0.7638], ["O", 0.8073, 0.215, 0.865], ["O", 0.6651, 0.8429, 0.9641], ["O", 0.8386, 0.3188, 0.682], ["O", 0.3321, 0.1752, 0.9651], ["O", 0.7551, 0.6513, 0.6836], ["Zn", 0.2937, 0.9632, 0.7096], ["O", 0.3056, 0.3655, 0.688], ["O", 0.3526, 0.6772, 0.9641], ["O", 0.5906, 0.2405, 0.9015], ["O", 0.9545, 0.8255, 0.9165], ["O", 0.1506, 0.4141, 0.8575], ["Zr", 0.7819, 0.3837, 0.8771], ["O", 0.5034, 0.5029, 0.6298], ["Zn", 0.5631, 0.2479, 0.8139], ["O", 0.4196, 0.6424, 0.8601], ["O", 0.6023, 0.0853, 0.7998], ["O", 0.6452, 0.3321, 0.9633], ["O", 0.977, 0.3168, 0.7368], ["Zr", 0.9644, 0.6374, 0.9316], ["O", 0.94, 0.2359, 0.8093], ["Zn", 0.7529, 0.1084, 0.8285], ["O", 0.0215, 0.1946, 0.911], ["Zr", 0.8261, 0.8357, 0.6613], ["Zn", 0.3228, 0.8299, 0.9439], ["Zn", 0.8465, 0.6061, 0.8294], ["O", 0.0333, 0.2145, 0.689], ["O", 0.6046, 0.9125, 0.8444], ["O", 0.8385, 0.1783, 0.9622], ["Zr", 0.1571, 0.1406, 0.6674], ["O", 0.3329, 0.8377, 0.6876], ["O", 0.0012, 0.0043, 0.9646], ["Zr", 0.1742, 0.699, 0.6606], ["Zr", 0.4846, 0.2925, 0.9342], ["O", 0.678, 0.8382, 0.6302], ["O", 0.9153, 0.7337, 0.7992], ["Zn", 0.3292, 0.4478, 0.8772], ["O", 0.8352, 0.6719, 0.6317], ["O", 0.4257, 0.796, 0.7888], ["O", 0.7331, 0.6961, 0.8504], ["O", 0.9698, 0.4513, 0.9072], ["Zn", 0.8275, 0.8381, 0.9456], ["Zr", 0.4212, 0.4019, 0.7714], ["Zn", 0.2399, 0.0317, 0.7763], ["Zr", 0.0139, 0.2129, 0.7713], ["O", 0.1785, 0.3548, 0.9652], ["O", 0.9904, 0.5544, 0.8543], ["O", 0.3081, 0.1297, 0.6942], ["O", 0.1698, 0.8319, 0.6307], ["O", 0.2513, 0.6167, 0.7344], ["O", 0.3248, 0.6652, 0.631], ["Zr", 0.4168, 0.923, 0.8233], ["Zr", 0.0299, 0.3396, 0.9366], ["O", 0.311, 0.0885, 0.9132], ["O", 0.224, 0.3431, 0.7548], ["O", 0.3231, 0.1694, 0.6328], ["O", 0.1782, 0.8677, 0.7432], ["O", 0.0747, 0.0599, 0.779], ["O", 0.6827, 0.3495, 0.6292], ["Zn", 0.4564, 0.3304, 0.7053], ["O", 0.8393, 0.6683, 0.9647], ["O", 0.6279, 0.0751, 0.7306], ["O", 0.9984, 0.6417, 0.6852], ["O", 0.0181, 0.9376, 0.6843], ["Zn", 0.4296, 0.76, 0.7102], ["O", 0.7582, 0.9757, 0.6822], ["Zr", 0.1802, 0.6187, 0.8786], ["O", 0.1556, 0.8337, 0.9638], ["Zn", 0.1387, 0.9963, 0.9376], ["O", 0.0995, 0.5541, 0.7915], ["O", 0.2528, 0.5281, 0.9122], ["O", 0.997, 0.5101, 0.6323], ["Zn", 0.5496, 0.8221, 0.883], ["O", 0.9991, 0.5068, 0.9636], ["Zn", 0.6672, 0.0059, 0.6488], ["Zr", 0.2214, 0.7194, 0.7694], ["O", 0.4871, 0.9962, 0.9652], ["O", 0.2476, 0.8882, 0.8001], ["O", 0.5147, 0.9357, 0.9116], ["Zn", 0.9924, 0.2448, 0.8743], ["O", 0.4997, 0.4899, 0.9644], ["O", 0.8385, 0.17, 0.63], ["O", 0.5369, 0.4696, 0.7364], ["O", 0.3143, 0.8319, 0.8632], ["Zn", 0.5042, 0.1966, 0.651], ["Zr", 0.4448, 0.5927, 0.934], ["Zn", 0.6461, 0.667, 0.7181], ["O", 0.5033, 0.6638, 0.6856], ["Zn", 0.9899, 0.3306, 0.6534], ["O", 0.8435, 0.0448, 0.7524], ["Zn", 0.656, 0.0143, 0.9447], ["Zr", 0.8864, 0.8601, 0.7747], ["O", 0.9987, 0.0039, 0.6323], ["Zr", 0.1686, 0.4159, 0.7148], ["O", 0.6011, 0.3445, 0.6806], ["O", 0.57, 0.7815, 0.739], ["O", 0.4586, 0.1079, 0.8468], ["O", 0.4156, 0.2231, 0.7854]]}, "structure_after_r2scan": {"lattice_angstrom": [[9.228, 5.328, 0.0], [-9.228, 5.328, 0.0], [0.0, 0.0, 46.039]], "sites_fractional": [["Si", 0.9999, 0.5016, 0.5957], ["Si", 0.1678, 0.8342, 0.5955], ["Si", 0.9998, 0.0006, 0.5956], ["Si", 0.1682, 0.3323, 0.596], ["Si", 0.3333, 0.667, 0.5948], ["Si", 0.3314, 0.167, 0.5961], ["Si", 0.5036, 0.4996, 0.5941], ["Si", 0.6686, 0.8326, 0.5941], ["Si", 0.5022, 0.0044, 0.5959], ["Si", 0.6713, 0.336, 0.5936], ["Si", 0.8352, 0.6674, 0.5953], ["Si", 0.8354, 0.1677, 0.5946], ["C", 0.167, 0.667, 0.5817], ["C", 0.3345, 0.0018, 0.5824], ["C", 0.1664, 0.1666, 0.5821], ["C", 0.3344, 0.4999, 0.5819], ["C", 0.5008, 0.8352, 0.5824], ["C", 0.5001, 0.3314, 0.5815], ["C", 0.6688, 0.6668, 0.581], ["C", 0.8345, 0.0003, 0.5811], ["C", 0.6684, 0.1674, 0.581], ["C", 0.8364, 0.5029, 0.581], ["C", 0.0014, 0.8349, 0.582], ["C", 0.0029, 0.3357, 0.5823], ["Si", 0.1663, 0.6664, 0.5407], ["Si", 0.3337, 0.0005, 0.541], ["Si", 0.1665, 0.1665, 0.5408], ["Si", 0.333, 0.4996, 0.5407], ["Si", 0.5, 0.8339, 0.5409], ["Si", 0.4995, 0.3324, 0.5406], ["Si", 0.6673, 0.6667, 0.5404], ["Si", 0.8337, 1.0, 0.5405], ["Si", 0.6667, 0.1664, 0.5404], ["Si", 0.8343, 0.5008, 0.5404], ["Si", 0.0001, 0.8336, 0.5409], ["Si", 0.0007, 0.334, 0.5409], ["C", 0.1667, 0.5, 0.527], ["C", 0.3333, 0.8333, 0.527], ["C", 0.1667, 1.0, 0.527], ["C", 0.3333, 0.3333, 0.527], ["C", 0.5, 0.6667, 0.527], ["C", 0.5, 0.1667, 0.527], ["C", 0.6667, 0.5, 0.527], ["C", 0.8333, 0.8333, 0.527], ["C", 0.6667, 1.0, 0.527], ["C", 0.8333, 0.3333, 0.527], ["C", 0.0, 0.6667, 0.527], ["C", 0.0, 0.1667, 0.527], ["Si", 0.1667, 0.5, 0.4859], ["Si", 0.3333, 0.8333, 0.4859], ["Si", 0.1667, 1.0, 0.4859], ["Si", 0.3333, 0.3333, 0.4859], ["Si", 0.5, 0.6667, 0.4859], ["Si", 0.5, 0.1667, 0.4859], ["Si", 0.6667, 0.5, 0.4859], ["Si", 0.8333, 0.8333, 0.4859], ["Si", 0.6667, 1.0, 0.4859], ["Si", 0.8333, 0.3333, 0.4859], ["Si", 0.0, 0.6667, 0.4859], ["Si", 0.0, 0.1667, 0.4859], ["C", 0.1667, 0.6667, 0.4722], ["C", 0.3333, 0.0, 0.4722], ["C", 0.1667, 0.1667, 0.4722], ["C", 0.3333, 0.5, 0.4722], ["C", 0.5, 0.8333, 0.4722], ["C", 0.5, 0.3333, 0.4722], ["C", 0.6667, 0.6667, 0.4722], ["C", 0.8333, 0.0, 0.4722], ["C", 0.6667, 0.1667, 0.4722], ["C", 0.8333, 0.5, 0.4722], ["C", 0.0, 0.8333, 0.4722], ["C", 0.0, 0.3333, 0.4722], ["Si", 0.1667, 0.6667, 0.4312], ["Si", 0.3333, 0.0, 0.4312], ["Si", 0.1667, 0.1667, 0.4312], ["Si", 0.3333, 0.5, 0.4312], ["Si", 0.5, 0.8333, 0.4312], ["Si", 0.5, 0.3333, 0.4312], ["Si", 0.6667, 0.6667, 0.4312], ["Si", 0.8333, 0.0, 0.4312], ["Si", 0.6667, 0.1667, 0.4312], ["Si", 0.8333, 0.5, 0.4312], ["Si", 0.0, 0.8333, 0.4312], ["Si", 0.0, 0.3333, 0.4312], ["C", 1.0, 0.5, 0.4176], ["C", 0.1667, 0.8333, 0.4176], ["C", 0.0, 0.0, 0.4176], ["C", 0.1667, 0.3333, 0.4176], ["C", 0.3333, 0.6667, 0.4176], ["C", 0.3333, 0.1667, 0.4176], ["C", 0.5, 0.5, 0.4176], ["C", 0.6667, 0.8333, 0.4176], ["C", 0.5, 1.0, 0.4176], ["C", 0.6667, 0.3333, 0.4176], ["C", 0.8333, 0.6667, 0.4176], ["C", 0.8333, 0.1667, 0.4176], ["Si", 1.0, 0.5, 0.3765], ["Si", 0.1667, 0.8333, 0.3765], ["Si", 0.0, 0.0, 0.3765], ["Si", 0.1667, 0.3333, 0.3765], ["Si", 0.3333, 0.6667, 0.3765], ["Si", 0.3333, 0.1667, 0.3765], ["Si", 0.5, 0.5, 0.3765], ["Si", 0.6667, 0.8333, 0.3765], ["Si", 0.5, 1.0, 0.3765], ["Si", 0.6667, 0.3333, 0.3765], ["Si", 0.8333, 0.6667, 0.3765], ["Si", 0.8333, 0.1667, 0.3765], ["C", 0.1667, 0.6667, 0.3628], ["C", 0.3333, 0.0, 0.3628], ["C", 0.1667, 0.1667, 0.3628], ["C", 0.3333, 0.5, 0.3628], ["C", 0.5, 0.8333, 0.3628], ["C", 0.5, 0.3333, 0.3628], ["C", 0.6667, 0.6667, 0.3628], ["C", 0.8333, 0.0, 0.3628], ["C", 0.6667, 0.1667, 0.3628], ["C", 0.8333, 0.5, 0.3628], ["C", 0.0, 0.8333, 0.3628], ["C", 0.0, 0.3333, 0.3628], ["H", 0.1667, 0.6667, 0.3395], ["H", 0.3333, 0.0, 0.3395], ["H", 0.1667, 0.1667, 0.3395], ["H", 0.3333, 0.5, 0.3395], ["H", 0.5, 0.8333, 0.3395], ["H", 0.5, 0.3333, 0.3395], ["H", 0.6667, 0.6667, 0.3395], ["H", 0.8333, 0.0, 0.3395], ["H", 0.6667, 0.1667, 0.3395], ["H", 0.8333, 0.5, 0.3395], ["H", 0.0, 0.8333, 0.3395], ["H", 0.0, 0.3333, 0.3395], ["Si", 0.9975, 0.4994, 0.0001], ["Si", 0.1622, 0.8321, 0.0002], ["Si", 0.9995, 0.0002, 0.9999], ["Si", 0.1676, 0.3347, 0.0003], ["Si", 0.3355, 0.6654, 0.0001], ["Si", 0.3307, 0.1666, 0.0003], ["Si", 0.4993, 0.4955, 0.001], ["Si", 0.6632, 0.831, 0.0007], ["Si", 0.4941, 0.9978, 0.0005], ["Si", 0.6619, 0.3311, 0.9989], ["Si", 0.8325, 0.6645, 0.0002], ["Si", 0.8289, 0.1641, 0.0002], ["C", 0.1667, 0.6657, 0.0129], ["C", 0.3292, 0.9987, 0.0137], ["C", 0.1649, 0.1669, 0.0136], ["C", 0.334, 0.4995, 0.0139], ["C", 0.4986, 0.833, 0.0141], ["C", 0.4981, 0.3306, 0.0143], ["C", 0.6656, 0.6652, 0.0134], ["C", 0.8311, 0.9987, 0.0132], ["C", 0.6635, 0.1651, 0.013], ["C", 0.8304, 0.4972, 0.0133], ["C", 0.9975, 0.8325, 0.0139], ["C", 0.9974, 0.3316, 0.0131], ["Si", 0.1668, 0.6666, 0.0544], ["Si", 0.3324, 0.9997, 0.0547], ["Si", 0.1664, 0.1666, 0.0546], ["Si", 0.3335, 0.4999, 0.0548], ["Si", 0.4998, 0.8332, 0.0549], ["Si", 0.4997, 0.3327, 0.0548], ["Si", 0.6666, 0.6664, 0.0546], ["Si", 0.8329, 0.9997, 0.0545], ["Si", 0.6661, 0.1666, 0.0544], ["Si", 0.8325, 0.4992, 0.0544], ["Si", 0.9997, 0.8333, 0.0547], ["Si", 0.9992, 0.3328, 0.0545], ["C", 0.1667, 0.5, 0.0682], ["C", 0.3333, 0.8333, 0.0682], ["C", 0.1667, 1.0, 0.0682], ["C", 0.3333, 0.3333, 0.0682], ["C", 0.5, 0.6667, 0.0682], ["C", 0.5, 0.1667, 0.0682], ["C", 0.6667, 0.5, 0.0682], ["C", 0.8333, 0.8333, 0.0682], ["C", 0.6667, 1.0, 0.0682], ["C", 0.8333, 0.3333, 0.0682], ["C", 0.0, 0.6667, 0.0682], ["C", 0.0, 0.1667, 0.0682], ["Si", 0.1667, 0.5, 0.1094], ["Si", 0.3333, 0.8333, 0.1094], ["Si", 0.1667, 1.0, 0.1094], ["Si", 0.3333, 0.3333, 0.1094], ["Si", 0.5, 0.6667, 0.1094], ["Si", 0.5, 0.1667, 0.1094], ["Si", 0.6667, 0.5, 0.1094], ["Si", 0.8333, 0.8333, 0.1094], ["Si", 0.6667, 1.0, 0.1094], ["Si", 0.8333, 0.3333, 0.1094], ["Si", 0.0, 0.6667, 0.1094], ["Si", 0.0, 0.1667, 0.1094], ["C", 0.1667, 0.6667, 0.1231], ["C", 0.3333, 0.0, 0.1231], ["C", 0.1667, 0.1667, 0.1231], ["C", 0.3333, 0.5, 0.1231], ["C", 0.5, 0.8333, 0.1231], ["C", 0.5, 0.3333, 0.1231], ["C", 0.6667, 0.6667, 0.1231], ["C", 0.8333, 0.0, 0.1231], ["C", 0.6667, 0.1667, 0.1231], ["C", 0.8333, 0.5, 0.1231], ["C", 0.0, 0.8333, 0.1231], ["C", 0.0, 0.3333, 0.1231], ["Si", 0.1667, 0.6667, 0.1641], ["Si", 0.3333, 0.0, 0.1641], ["Si", 0.1667, 0.1667, 0.1641], ["Si", 0.3333, 0.5, 0.1641], ["Si", 0.5, 0.8333, 0.1641], ["Si", 0.5, 0.3333, 0.1641], ["Si", 0.6667, 0.6667, 0.1641], ["Si", 0.8333, 0.0, 0.1641], ["Si", 0.6667, 0.1667, 0.1641], ["Si", 0.8333, 0.5, 0.1641], ["Si", 0.0, 0.8333, 0.1641], ["Si", 0.0, 0.3333, 0.1641], ["C", 1.0, 0.5, 0.1776], ["C", 0.1667, 0.8333, 0.1776], ["C", 0.0, 0.0, 0.1776], ["C", 0.1667, 0.3333, 0.1776], ["C", 0.3333, 0.6667, 0.1776], ["C", 0.3333, 0.1667, 0.1776], ["C", 0.5, 0.5, 0.1776], ["C", 0.6667, 0.8333, 0.1776], ["C", 0.5, 1.0, 0.1776], ["C", 0.6667, 0.3333, 0.1776], ["C", 0.8333, 0.6667, 0.1776], ["C", 0.8333, 0.1667, 0.1776], ["Si", 1.0, 0.5, 0.2188], ["Si", 0.1667, 0.8333, 0.2188], ["Si", 0.0, 0.0, 0.2188], ["Si", 0.1667, 0.3333, 0.2188], ["Si", 0.3333, 0.6667, 0.2188], ["Si", 0.3333, 0.1667, 0.2188], ["Si", 0.5, 0.5, 0.2188], ["Si", 0.6667, 0.8333, 0.2188], ["Si", 0.5, 1.0, 0.2188], ["Si", 0.6667, 0.3333, 0.2188], ["Si", 0.8333, 0.6667, 0.2188], ["Si", 0.8333, 0.1667, 0.2188], ["C", 0.1667, 0.6667, 0.2325], ["C", 0.3333, 0.0, 0.2325], ["C", 0.1667, 0.1667, 0.2325], ["C", 0.3333, 0.5, 0.2325], ["C", 0.5, 0.8333, 0.2325], ["C", 0.5, 0.3333, 0.2325], ["C", 0.6667, 0.6667, 0.2325], ["C", 0.8333, 0.0, 0.2325], ["C", 0.6667, 0.1667, 0.2325], ["C", 0.8333, 0.5, 0.2325], ["C", 0.0, 0.8333, 0.2325], ["C", 0.0, 0.3333, 0.2325], ["H", 0.1667, 0.6667, 0.2557], ["H", 0.3333, 0.0, 0.2557], ["H", 0.1667, 0.1667, 0.2557], ["H", 0.3333, 0.5, 0.2557], ["H", 0.5, 0.8333, 0.2557], ["H", 0.5, 0.3333, 0.2557], ["H", 0.6667, 0.6667, 0.2557], ["H", 0.8333, 0.0, 0.2557], ["H", 0.6667, 0.1667, 0.2557], ["H", 0.8333, 0.5, 0.2557], ["H", 0.0, 0.8333, 0.2557], ["H", 0.0, 0.3333, 0.2557], ["O", 0.8056, 0.5385, 0.9042], ["Zr", 0.3746, 0.5212, 0.6564], ["Zr", 0.6416, 0.7104, 0.8264], ["Zr", 0.4393, 0.0297, 0.8882], ["Zr", 0.7956, 0.4765, 0.6638], ["O", 0.5115, 0.0185, 0.632], ["O", 0.8433, 0.748, 0.7367], ["O", 0.1736, 0.7353, 0.9136], ["O", 0.5402, 0.5397, 0.8003], ["O", 0.7195, 0.3943, 0.8375], ["O", 0.1719, 0.328, 0.6324], ["Zn", 0.963, 0.7513, 0.7072], ["O", 0.6603, 0.7421, 0.9113], ["O", 0.4472, 0.4235, 0.9111], ["Zr", 0.8293, 0.1524, 0.708], ["Zn", 0.8074, 0.7155, 0.8897], ["Zn", 0.0574, 0.4267, 0.8254], ["O", 0.1838, 0.5107, 0.6769], ["O", 0.7499, 0.8624, 0.7937], ["Zr", 0.6445, 0.9414, 0.7635], ["O", 0.8261, 0.2136, 0.865], ["O", 0.658, 0.8272, 0.9642], ["O", 0.8444, 0.312, 0.682], ["O", 0.3288, 0.1699, 0.9647], ["O", 0.7585, 0.6431, 0.683], ["Zn", 0.2828, 0.9482, 0.711], ["O", 0.3119, 0.3583, 0.6873], ["O", 0.3537, 0.67, 0.9642], ["O", 0.6002, 0.2357, 0.9015], ["O", 0.972, 0.8258, 0.9174], ["O", 0.1744, 0.4196, 0.8603], ["Zr", 0.7906, 0.3762, 0.8764], ["O", 0.5052, 0.4993, 0.6294], ["Zn", 0.5813, 0.2351, 0.8141], ["O", 0.484, 0.6308, 0.8562], ["O", 0.6238, 0.076, 0.8004], ["O", 0.6457, 0.3263, 0.9636], ["O", 0.9926, 0.311, 0.737], ["Zr", 0.9708, 0.6356, 0.9331], ["O", 0.9634, 0.2269, 0.8101], ["Zn", 0.7763, 0.0984, 0.8291], ["O", 0.0185, 0.184, 0.9127], ["Zr", 0.824, 0.8278, 0.6596], ["Zn", 0.3214, 0.8192, 0.9448], ["Zn", 0.8845, 0.6007, 0.8283], ["O", 0.0411, 0.2084, 0.6887], ["O", 0.6343, 0.901, 0.8432], ["O", 0.8249, 0.1625, 0.9633], ["Zr", 0.1573, 0.1306, 0.6665], ["O", 0.3322, 0.8303, 0.6879], ["O", 0.999, 0.0008, 0.9644], ["Zr", 0.1791, 0.6937, 0.6599], ["Zr", 0.4869, 0.286, 0.9343], ["O", 0.6766, 0.834, 0.6297], ["O", 0.9301, 0.7138, 0.7954], ["Zn", 0.3619, 0.4604, 0.8772], ["O", 0.8345, 0.6677, 0.631], ["O", 0.4449, 0.7924, 0.7872], ["O", 0.7966, 0.7071, 0.8492], ["O", 0.9917, 0.4464, 0.9079], ["Zn", 0.8323, 0.837, 0.9444], ["Zr", 0.441, 0.3931, 0.771], ["Zn", 0.2611, 0.0218, 0.7797], ["Zr", 0.0324, 0.2053, 0.7712], ["O", 0.17, 0.3482, 0.9649], ["O", 0.0004, 0.543, 0.8538], ["O", 0.3057, 0.1144, 0.693], ["O", 0.1703, 0.8271, 0.6308], ["O", 0.2627, 0.6124, 0.7344], ["O", 0.3252, 0.6596, 0.6308], ["Zr", 0.4431, 0.9087, 0.8237], ["Zr", 0.006, 0.3134, 0.9397], ["O", 0.322, 0.0826, 0.9132], ["O", 0.2416, 0.3407, 0.7554], ["O", 0.3234, 0.1657, 0.6323], ["O", 0.2015, 0.8685, 0.7474], ["O", 0.0975, 0.0561, 0.7792], ["O", 0.6815, 0.343, 0.6287], ["Zn", 0.4559, 0.313, 0.7043], ["O", 0.8385, 0.6649, 0.9646], ["O", 0.6475, 0.0726, 0.732], ["O", 1.0, 0.6278, 0.684], ["O", 0.0159, 0.9268, 0.6829], ["Zn", 0.4371, 0.758, 0.7097], ["O", 0.7625, 0.9716, 0.6815], ["Zr", 0.1839, 0.6156, 0.8807], ["O", 0.1554, 0.8278, 0.9643], ["Zn", 0.1467, 0.9955, 0.9382], ["O", 0.1216, 0.5446, 0.7928], ["O", 0.3266, 0.5911, 0.9071], ["O", 0.9965, 0.5045, 0.632], ["Zn", 0.5588, 0.8063, 0.8814], ["O", 0.9942, 0.4981, 0.9642], ["Zn", 0.6693, 0.0027, 0.6486], ["Zr", 0.2374, 0.7127, 0.7705], ["O", 0.4847, 0.9898, 0.9649], ["O", 0.2656, 0.875, 0.8038], ["O", 0.5318, 0.9288, 0.9104], ["Zn", 0.0126, 0.2498, 0.876], ["O", 0.5007, 0.4861, 0.9652], ["O", 0.8388, 0.1672, 0.6298], ["O", 0.5433, 0.4541, 0.7347], ["O", 0.3411, 0.814, 0.864], ["Zn", 0.5018, 0.1854, 0.6504], ["Zr", 0.48, 0.6138, 0.9352], ["Zn", 0.6445, 0.6534, 0.7173], ["O", 0.5055, 0.6576, 0.6847], ["Zn", 0.9948, 0.3257, 0.6531], ["O", 0.8669, 0.0386, 0.7506], ["Zn", 0.6506, 0.9994, 0.9449], ["Zr", 0.9143, 0.8536, 0.7726], ["O", 0.997, 0.9993, 0.6317], ["Zr", 0.1814, 0.4125, 0.715], ["O", 0.6038, 0.3313, 0.6801], ["O", 0.5806, 0.7767, 0.7377], ["O", 0.4758, 0.0923, 0.8471], ["O", 0.4342, 0.2148, 0.786]]}, "definitions": "The barrier for holes is the channel's valence edge less the insulator's, and that for electrons is the insulator's conduction edge less the channel's. By our own rule, the glass's valence edge passes over one filled level for every 20 anions, which in oxides usually puts it 0.2 to 0.7 eV under the highest, and with nitrogen can put it further. Its conduction edge passes over up to as many empty levels that are spread over fewer than ten atoms.", "run_times": ["r²SCAN and HSE06 on the channel's crystal (8 atoms): 8 s on 16 vCPUs (Intel Xeon).", "melt, quench and vibrations of the glass with PET-MAD, 6 runs (115 atoms): 921 to 3,405 s each on 4 vCPUs (AMD EPYC, Intel Xeon).", "r²SCAN relaxation of the glass in the DFT code, 6 runs (115 atoms): 281 to 724 s each on 16 vCPUs (Intel Xeon).", "levels of the glass in the DFT code, once with HSE06 and twice with dielectric-dependent PBE0, 6 runs (115 atoms): 456 to 703 s each on 16 vCPUs (Intel Xeon).", "melt and quench of the insulator on the channel with PET-MAD, 10 runs (285 atoms): 1,230 to 1,763 s each on 16 vCPUs (AMD EPYC).", "r²SCAN relaxation of the stack in the DFT code, 10 runs (381 atoms): 148 to 641 s each on 16 vCPUs (AMD EPYC, Intel Xeon)."]}